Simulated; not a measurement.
{"formula": "YCo2Al3", "space_group": "Imma", "property": "relaxed structure and formation energy", "method": {"name": "r²SCAN", "program": "dft", "known_error": "On magnetic metals in our tests, it missed measured formation enthalpies by 0.08 eV per atom and volumes by 2% on average. Its competing phases and elements may have used any of our builds. Put on one zero, their energies agreed within 0.13 meV per atom in nine of ten, but about one magnetic run in fifty ended in another state."}, "notes": ["A learned potential took the relaxation's first steps, and DFT finished it. No distortion of lower symmetry was looked for, except any that an order of spins or orbitals brings, so the crystal may be unstable against one.", "The hull is built from a list of measured and predicted phases of these elements, in the same method. Most of those were relaxed by a learned potential and then loosely by DFT, which in a few left the potential's cell as it was.", "In our tests the cohesive energies of 22 transition metals missed by 0.4 eV per atom on average, and a compound carries its elements' errors in proportion.", "The states at the Fermi level are averaged over about 0.1 eV.", "A label such as Al1 counts that element's sites, in the structure's order.", "The formation energy is relative to hcp Y (ferromagnetic in r²SCAN, unlike the real metal; the moments lower that metal by about 40 meV per Y atom), ferromagnetic fcc Co (lower in r²SCAN than its usual form) and fcc Al.", "r²SCAN puts the magnetic metals Cr, Fe and Co too low in energy beside many of their compounds, so one that has been made can seem unstable, most of all where that element is among its competing phases. In our tests, the formation energies of CoSb, Co₂P, Zr₂Co, HfCo₂, FeGe, FeSi and Cr₃Si lay about 0.1 to 0.2 eV per atom above measured ones, but those of Pt's alloys with Cr or Fe (CrPt₃, FePt, FePt₃ and Fe₃Pt) lay about as far below.", "r²SCAN can give a metal moments that are too large, or that the real one lacks, and can choose the wrong order."], "caution": "Some of these results are doubtful; see the notes after them.", "values": {"formation_energy_eV_per_atom": -0.44, "energy_above_hull_meV_per_atom": 78, "cohesive_energy_eV_per_atom": 4.5, "band_gap_eV": 0.0, "states_at_fermi_level_per_eV_per_atom": 0.51, "unenhanced_sommerfeld_coefficient_mJ_per_K2_per_mol_of_atoms": 1.19, "density_g_per_cm3": 5.02, "volume_Å3_per_atom": 15.88, "magnetic_order": "ferromagnetic", "kind_of_order_is_decided_in_this_method": false, "net_moment_μB_per_formula_unit": 2.71, "dimensions_of_bonding": 3, "is_polar": false, "nearest_neighbours_Å": {"Co–Al": 2.47, "Y–Co": 3.0}, "neighbours": {"Y": "6 Co (2 at 3.00, 2 at 3.01 and 2 at 3.11 Å) and 12 Al at 3.24 to 3.36 Å", "Co": "6 Al (2 at 2.47, 2 at 2.51 and 2 at 2.54 Å), 3 Co (1 at 2.77, 1 at 3.15 and 1 at 3.20 Å) and 3 Y (1 at 3.00, 1 at 3.01 and 1 at 3.11 Å)", "Al1": "4 Co at 2.54 Å, 4 Al at 2.64 Å and 4 Y (2 at 3.24 and 2 at 3.33 Å) [icosahedron]", "Al2": "4 Co (2 at 2.47 and 2 at 2.51 Å), 4 Al (2 at 2.62 and 2 at 2.64 Å) and 4 Y (2 at 3.25 and 2 at 3.36 Å) [icosahedron]"}, "shortest_distances_of_other_pairs_Å": {"Y–Y": 3.98}, "lowest_mixture_of_other_formulas": [{"formula": "CoAl", "space_group": "Pm-3m", "share_of_atoms": 0.667, "formation_energy_eV_per_atom": -0.537, "structure_is_from": "the Materials Project"}, {"formula": "YAl", "space_group": "Pbcm", "share_of_atoms": 0.333, "formation_energy_eV_per_atom": -0.479, "structure_is_by_analogy": true}], "energy_above_that_mixture_meV_per_atom": 78}, "structure": {"cell": {"a": 7.954, "b": 9.163, "c": 5.228}, "sites": [["Y", "4e", 0, 0.25, 0.7386], ["Co", "8h", 0, 0.078, 0.2266], ["Al", "4c", 0.25, 0.25, 0.25], ["Al", "8f", 0.2568, 0, 0]], "relaxed_in": "r²SCAN", "before_relaxation": {"source": "a calculated one from the Alexandria database", "space_group": "P6/mmm", "cell": {"a": 5.289, "c": 3.909}, "sites": [["Y", "1a", 0, 0, 0], ["Co", "2c", "1/3", "2/3", 0], ["Al", "3g", 0.5, 0, 0.5]]}}, "notes_on_the_results": {"notes": ["The crystal's relaxation began in space group P6/mmm with 6 atoms in the primitive cell, and didn't keep that symmetry.", "Another structure of this formula, one built by analogy with a form of YNi₂Al₃, in space group P6/mmm, lies 20 meV per atom below the crystal. That structure has a formation energy of −0.460 eV per atom and 15.7 Å³ per atom, and is listed with 18 atoms in its primitive cell. On its own mesh of k-points, that structure's gap is zero in r²SCAN.", "The magnetic order is undecided, since an order that lay near or below parallel spins in rougher runs has no final run on this structure."]}, "run_times": {"relaxation_and_ground_state": ["The learned potential PET-OMat, first guess at the structure, which DFT may not use (6 atoms): 8 s on 4 vCPUs (Intel Xeon).", "r²SCAN single point, 7 runs (spin-polarised): from 20 s (6 atoms, 150 k-points) to 1.9 min (6 atoms, 640 k-points, light settings) on 4 vCPUs (Intel Xeon), summing to 6.5 min.", "r²SCAN relaxation (6 atoms, 490 k-points, spin-polarised, 5 steps): 84 s on 4 vCPUs (Intel Xeon).", "r²SCAN relaxation, 2 runs (6 atoms, spin-polarised, 4 steps): 50 s (1,300 k-points) and 64 s (2,304 k-points) on 16 vCPUs (Intel Xeon).", "r²SCAN single point, 2 runs (light settings): 9 s (6 atoms, 640 k-points) and 22 s (12 atoms, 320 k-points, spin-polarised) on 4 vCPUs (Intel Xeon).", "r²SCAN single point, 10 runs (spin-polarised): from 6 s (12 atoms, 384 k-points, light settings) to 2.5 min (24 atoms, 576 k-points) on 16 vCPUs, summing to 6.8 min.", "r²SCAN relaxation, 4 runs (spin-polarised): from 27 s (24 atoms, 96 k-points, 6 steps) to 3.5 min (24 atoms, 576 k-points, 4 steps) on 16 vCPUs, summing to 6.3 min.", "r²SCAN single point with band energies (12 atoms, 567 k-points, bands at 374 k-points, spin-polarised): 28 s on 16 vCPUs (AMD EPYC).", "Together these used 4.7 vCPU-hours."]}}